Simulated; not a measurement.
{"formula": "MoGeAs", "space_group": "C2/m", "property": "orbital make-up of the electronic states", "method": {"name": "r²SCAN, with Löwdin's projections of the states", "program": "our DFT code", "known_error": "In our tests on 61 crystals, our DFT code and VASP agreed within 0.05 eV on a centre and 1 point on a share nine times in ten, but another choice of orbitals often changes a share by 10 to 60% of itself, and typically moves a centre by 0.1 eV, or by 0.3 for an early metal's d and 0.7 for a metal's p."}, "notes": ["Our DFT code projects the states on free atoms' orbitals, made orthogonal by Löwdin's method, and our own script averages over energy, so counts and shares are approximate.", "A shell's centre is the mean energy of the middle 80% of its filled states, over all its element's atoms, and its marks are the means around their 10% and 90% points. Its count includes its share of the bonds, so a formally empty shell has one too.", "Energies are from the Fermi level, and states are counted down to −17 eV. A shell may have gaps between its marks, so its centre is a mean and needn't be a level. Weight in a distant band can pull a mark far out, and the centre too.", "Densities of states are of both spins, and are converged to about 5%, except beside narrow peaks and in dips. Those at the Fermi level are averaged over about 0.1 eV, so beside a steep edge they take in its tail.", "The rest of the states lies in shells that aren't named, such as most elements' outer s, or in no orbital, as between the atoms. Most metals' empty p shells aren't projected on, so their neighbours' counts and shares take in part of that weight."], "values": {"filled_shells": {"Mo 4d": {"electrons_per_atom": 5.4, "centre_eV": -2.33, "lower_mark_eV": -6.5, "upper_mark_eV": -0.7}, "Ge 4s": {"electrons_per_atom": 1.4, "centre_eV": -8.32, "lower_mark_eV": -10.7, "upper_mark_eV": -3.4}, "Ge 4p": {"electrons_per_atom": 2.6, "centre_eV": -2.96, "lower_mark_eV": -7.6, "upper_mark_eV": -0.8}, "As 4s": {"electrons_per_atom": 1.6, "centre_eV": -11.19, "lower_mark_eV": -13.6, "upper_mark_eV": -5.9}, "As 4p": {"electrons_per_atom": 3.3, "centre_eV": -3.67, "lower_mark_eV": -8.2, "upper_mark_eV": -1.1}}, "states_at_the_fermi_level_per_eV_per_atom": 0.11, "mean_states_per_eV_per_atom_in_ranges_from_the_fermi_level": {"−1.5 to 0 eV": 0.71, "−0.3 to 0 eV": 0.21, "0 to 0.3 eV": 0.13, "0 to 1.5 eV": 0.29}, "shares_at_the_fermi_level_percent": {"Mo 4d": 76, "Ge 4p": 11, "As 4p": 7, "Ge 4s": 2, "As 4s": 2, "the rest": 2}, "states_at_the_fermi_level_per_eV_per_atom_of_its_element": {"Mo 4d": 0.25, "Ge 4s": 0.007, "Ge 4p": 0.038, "As 4s": 0.006, "As 4p": 0.023}}, "structure": {"cell": {"a": 9.211, "b": 3.284, "c": 7.697, "beta": 119.68}, "sites": [["Mo", "4i", 0.1542, 0, 0.2022], ["Ge", "4i", 0.3938, 0, 0.0985], ["As", "4i", 0.1451, 0, 0.5366]], "relaxed_in": "r²SCAN", "starting_structure": "a calculated one from the Materials Project"}, "ground_state": {"method": "r²SCAN", "program": "our DFT code", "energy_above_hull_meV_per_atom": 55, "magnetic_order": "none"}, "notes_on_the_results": {"notes": ["Within 1.5 eV of the Fermi level the density of states, per eV and atom and averaged over about 0.1 eV, is highest (1.13) at −1.10 eV. Within 1.5 eV of the Fermi level it is lowest (0.094) at +0.05 eV."]}, "run_times": {"this_property": ["Our DFT code, r²SCAN single point with density of states (6 atoms, 12×12×12 k-mesh, 22×22×22 k-mesh for the density of states): 73 s on 16 vCPUs (AMD EPYC)."]}}